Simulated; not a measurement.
{"formula": "LiAlSiO4·H2O", "space_group": "Pna2_1", "property": "dielectric response", "method": {"name": "r²SCAN perturbation theory, at 0 K", "program": "dft"}, "notes": ["Harmonic stretches of bonds to H lie several per cent above the real ones.", "Any group that turns in the real crystal, and would add to the static permittivity, is held here in one orientation.", "The indices and the reflectance, at normal incidence, hold well below the gap and above the vibrations, and the polarisability is by Clausius and Mossotti's relation. A single permittivity is a mean over directions, and the single index and the reflectance follow from the mean electronic permittivity. The principal indices are listed lowest first, and the birefringence is their spread.", "Tensors have x along a and y in the plane of a and b, and a Born tensor is that of the atom at its site's listed position, with a row for each direction of the field. An element's sites are numbered in the structure's order.", "The listed frequencies are harmonic, at Γ and transverse, with each degenerate set given once. Stability away from Γ wasn't calculated.", "The static permittivity is for a cell that keeps its shape, so it leaves out any part from a piezoelectric strain.", "The remaining notes are on the crystal's structure and ground state.", "The gap in r²SCAN is typically 20 to 30% too narrow, by our tests."], "structure": {"cell": {"a": 10.466, "b": 8.123, "c": 4.961}, "sites": [["Li", "4a", 0.1908, 0.1859, 0], ["Al", "4a", 0.1548, 0.5853, 0.0062], ["H", "4a", 0.0188, 0.9529, 0.6235], ["H", "4a", 0.0254, 0.8307, 0.3738], ["Si", "4a", 0.1441, 0.3752, 0.5073], ["O", "4a", 0.0234, 0.0816, -0.0418], ["O", "4a", 0.0041, 0.6662, 0.0691], ["O", "4a", 0.1725, 0.399, 0.1866], ["O", "4a", 0.1839, 0.5449, 0.6639], ["O", "4a", 0.2306, 0.2247, 0.6223]], "relaxed_in": "r²SCAN", "starting_structure": "a calculated one from the Materials Project"}, "values": {"static_permittivity": 5.99, "electronic_permittivity": 2.33, "ionic_permittivity": 3.66, "refractive_index": 1.53, "principal_refractive_indices": [1.515, 1.523, 1.545], "birefringence": 0.03, "reflectance_below_the_gap": 0.044, "electronic_polarisability_Å3_per_formula_unit": 7.74, "static_permittivity_tensor": [[4.53, 0, 0], [0, 5.51, 0], [0, 0, 7.95]], "electronic_permittivity_tensor": [[2.29, 0, 0], [0, 2.32, 0], [0, 0, 2.39]], "born_charges_e": [{"site": "Li", "mean": 1.01, "tensor": [[0.95, -0.11, 0.03], [-0.1, 1.01, -0.01], [0.03, 0.03, 1.06]]}, {"site": "Al", "mean": 2.64, "tensor": [[2.71, 0.14, 0.03], [0.22, 2.54, 0.19], [-0.06, -0.15, 2.68]]}, {"site": "H1", "mean": 0.53, "tensor": [[0.35, 0.07, -0.01], [0.08, 0.52, 0.21], [0.02, 0.2, 0.71]]}, {"site": "H2", "mean": 0.5, "tensor": [[0.34, 0.07, -0.01], [0.03, 0.6, 0.21], [-0.05, 0.2, 0.57]]}, {"site": "Si", "mean": 3.01, "tensor": [[3.03, -0.22, 0.03], [-0.18, 2.95, -0.18], [-0.08, 0.12, 3.05]]}, {"site": "O1", "mean": -0.97, "tensor": [[-0.74, -0.16, -0.09], [-0.12, -1.01, 0.1], [-0.05, 0.1, -1.16]]}, {"site": "O2", "mean": -1.69, "tensor": [[-2.45, 0.07, -0.05], [0.02, -1.31, -0.17], [-0.09, -0.08, -1.32]]}, {"site": "O3", "mean": -1.67, "tensor": [[-1.17, 0.09, 0.08], [0.06, -1.61, 0.34], [0.11, 0.33, -2.22]]}, {"site": "O4", "mean": -1.67, "tensor": [[-1.28, -0.22, 0], [-0.25, -1.75, -0.46], [0.01, -0.45, -1.97]]}, {"site": "O5", "mean": -1.69, "tensor": [[-1.73, 0.77, -0.03], [0.75, -1.94, 0.12], [-0.03, 0.11, -1.4]]}], "infrared_active_frequencies_cm-1": [53, 84, 86, 104, 108, 119, 124, 133, 155, 163, 170, 172, 188, 188, 192, 198, 201, 228, 242, 244, 272, 299, 301, 328, 332, 334, 354, 362, 368, 382, 400, 400, 411, 414, 424, 429, 433, 452, 458, 462, 470, 472, 482, 488, 501, 502, 540, 553, 559, 565, 576, 597, 627, 634, 660, 669, 678, 690, 693, 697, 709, 714, 738, 758, 815, 819, 922, 930, 931, 935, 942, 978, 979, 992, 995, 1006, 1068, 1097, 1553, 1559, 1573, 3541, 3607, 3608, 3670, 3671, 3677], "permittivity_that_each_adds": [0.3, 0.39, 0.05, 0.01, 0.02, 0.04, 0.09, 0.0, 0.02, 0.0, 0.04, 0.25, 0.11, 0.0, 0.0, 0.0, 0.04, 0.01, 0.08, 0.03, 0.01, 0.03, 0.0, 0.12, 0.01, 0.05, 0.03, 0.12, 0.06, 0.02, 0.13, 0.09, 0.0, 0.0, 0.0, 0.01, 0.09, 0.17, 0.07, 0.04, 0.03, 0.02, 0.0, 0.0, 0.0, 0.01, 0.17, 0.0, 0.1, 0.0, 0.04, 0.07, 0.06, 0.0, 0.02, 0.01, 0.01, 0.0, 0.05, 0.0, 0.07, 0.01, 0.0, 0.0, 0.0, 0.01, 0.0, 0.02, 0.14, 0.0, 0.08, 0.12, 0.0, 0.03, 0.03, 0.0, 0.01, 0.0, 0.01, 0.0, 0.0, 0.0, 0.0, 0.0, 0.0, 0.0, 0.01], "other_optical_frequencies_cm-1": [78, 129, 146, 161, 179, 202, 240, 268, 299, 319, 343, 379, 390, 429, 460, 496, 500, 557, 600, 635, 717, 750, 760, 934, 956, 1020, 1074, 1576, 3541, 3679], "highest_polar_longitudinal_frequency_cm-1": 3691}, "ground_state": {"method": "r²SCAN", "program": "dft", "energy_above_hull_meV_per_atom": 5, "magnetic_order": "none"}, "notes_on_the_results": {"notes": ["Of the 3.66 that the ions add to the mean permittivity, 0.39 comes from the vibration at 84 cm⁻¹ (kinetic energy 72% O and 19% H) and 0.30 from that at 53 cm⁻¹ (64% O, 16% Si and 13% Al). The polar vibrations' mean frequency, weighted by what each adds and taken over inverse squares, is 133 cm⁻¹.", "The lowest optical vibration's kinetic energy is 64% O, 16% Si and 13% Al, and the highest one's 93% H."], "on_the_method": {"known_error": "In our tests against measurements, in r²SCAN, electronic permittivities of main-group and closed-shell compounds were typically 4% too high (65 crystals), and static ones under 20 were 4% off (85, mostly measured at room temperature), but no tested crystal was molecular or hydrogen-bonded."}}, "run_times": {"this_property": ["r²SCAN DFPT Γ-point phonons, permittivity and Born charges with their ground state (40 atoms, 24 k-points, further k-points of its own for the field's response): 67 s on 16 vCPUs (AMD EPYC)."]}}